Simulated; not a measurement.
{"formula": "SmCoSb2", "space_group": "P4/nmm", "property": "altermagnetism and spin splitting", "method": {"name": "r²SCAN", "program": "our DFT code", "known_error": "Its classing of a given order agreed with a second analysis for all 137 antiferromagnets in our tests, so it is as sure as the calculated order and structure."}, "notes": ["The class leaves out the moments of the 4f electrons that are held in the core, and so holds only while those have no order of their own.", "The values leave out spin–orbit coupling.", "The remaining notes are on the crystal's structure and ground state.", "Sm is calculated as trivalent, with its 4f electrons held in the core, so their moment and levels are left out. Its PAW file is pslibrary's, regenerated with an added f projector that was set by agreement with VASP.", "r²SCAN puts the magnetic metals Cr, Fe and Co too low in energy beside many of their compounds, so one that has been made can seem unstable, most of all where that element is among its competing phases.", "The ground state's values with spin–orbit coupling are our DFT code's without it, plus the changes that VASP finds in r²SCAN, since our DFT code can't add it with our PAW files that hold 4f electrons in the core.", "r²SCAN can give a metal moments that are too large, or that the real one lacks, and can choose the wrong order."], "caution": "The crystal's structure or ground state is in some doubt; see the notes after the results.", "structure": {"origin_choice": 2, "cell": {"a": 4.362, "c": 9.681}, "sites": [["Sm", "2c", 0.25, 0.25, 0.2388], ["Co", "2a", 0.75, 0.25, 0], ["Sb", "2b", 0.75, 0.25, 0.5], ["Sb", "2c", 0.25, 0.25, 0.8643]], "relaxed_in": "r²SCAN", "starting_structure": "a calculated one from the Materials Project"}, "values": {"is_altermagnet_without_4f_moments": false, "largest_spin_moment_within_a_sphere_without_4f_moments_μB": 1.36}, "ground_state": {"method": "r²SCAN", "program": "our DFT code", "energy_above_hull_meV_per_atom": 88, "magnetic_order_without_4f_moments": "antiferromagnetic"}, "notes_on_the_results": {"notes": ["In the calculated order, spins are opposed in 1/4 of the Co–Co pairs at 3.08 Å and in half at 4.36 Å. The real crystal's pattern can be another.", "It isn't an altermagnet, since a translation takes one spin's atoms to the other's, which makes the two spins' bands the same at every k-point. None of the orders that were searched is one.", "The remaining notes are on the crystal's structure and ground state.", "In its magnetic order, a distortion strains the crystal by up to 0.2% and shifts atoms by up to 0.04 Å, which is averaged out in the structure that is given."]}}